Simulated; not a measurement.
{"subject": "a clean grain boundary", "material": "Al (fcc)", "boundary": "Σ13 (320)[001] symmetric tilt boundary", "method": "Plane-wave PAW DFT in our DFT code, at 0 K, without vibrations or spin–orbit coupling. The cell is a periodic bicrystal of 50 atoms, with two equivalent boundaries about 14 Å apart. r²SCAN relaxed its atoms (to 0.01 eV/Å, from a shaken start in place of the program's test for saddles) and its third vector, with the other two held at r²SCAN's bulk lattice. The boundary's energy is the bicrystal's excess over the perfect crystal, on the same k-points in the plane. The work of separation is the energy to part one boundary into two faces in the same repeat, so it has no plastic work and no larger reconstruction. The faces are as the cut leaves them, and may keep part of the boundary. r²SCAN relaxed the faces on a coarser mesh, and their energy is on the bicrystal's. The values in PBEsol and RPBE are single points on r²SCAN's structures, scaled evenly to each method's own bulk volume. The bicrystal's mesh has 110 k-points, a Gaussian smearing of 0.15 eV is extrapolated to none, and the smooth cutoff's middle is 450 eV in r²SCAN, 450 eV in PBEsol and 450 eV in RPBE. The search for lower electronic states was on for these energies.", "search": "Potentials only proposed the structures. 1,039 trials, many with annealing, varied the grains' slide and the boundary's number of atoms, in repeats of up to 2 coincidence cells. Most ran on the learned potential NEP89, and the learned potential PET-MAD ranked the best. The first two searches, which were independent, ended on the same energy. r²SCAN relaxed 2 candidates, and this is the lowest that ended soundly, or the simplest within 0.003 J/m² plus 0.7% of it. The cut is the weakest that the potential found among 26 flat and wavy ones.", "lab_check": "This sort missed its lab check, of clean boundaries in metals. The median of three of our higher-energy boundaries stood for a polycrystal. The energies were measured hot, and ours are at 0 K. Works of separation are unchecked.", "our_tests": "These are of samples from all our crystals. Of 62 boundaries searched again, about three times as long and from other seeds, 4 fell by 3 to 5% in energy and no other by over 1%. In 30, grains 1.7 times as thick changed the energy by 1.3% on average (at most 6.5%), and the excess volume by 0.03 Å (10% of its mean). Relaxing 13 again, with no symmetry and the program's own tolerances and test for saddles, left 12 within 0.5%, while one grain of the other transformed. On six, VASP's r²SCAN was within 3% of our DFT code's in the work of separation, and in the energy within 4%, or 0.003 J/m² for a twin of 0.02.", "geometry": {"relation": "The upper grain is the lower one turned by 180° about the boundary's normal.", "disorientation_deg": 22.6, "lower_grain's_directions": {"x": "[001]", "y": "[2-30]"}, "r²SCAN_lattice_constants_A": [3.995, 3.995, 3.995], "in_series": ["symmetric tilt about [001], at 67.4° (the tilt angle, which is 0° on (100))"]}, "boundary_energy_J_m2": {"r²SCAN": 0.577, "PBEsol": 0.494, "RPBE": 0.437}, "work_of_separation_J_m2": {"r²SCAN": 1.71, "PBEsol": 1.87, "RPBE": 1.42}, "agreement": "The methods agree on the sign of the boundary's energy, and span 24% of r²SCAN's value. The methods agree on the sign of the work of separation, and span 26% of r²SCAN's value.", "r²SCAN_form": {"about": "A bond joins atoms within 3.41 Å. An atom is disturbed if its nearest shells, of twelve or more atoms, lie, as a root mean square, over a tenth of the shortest bond from their places in either grain. A hole's radius is the distance from its middle to the nearest nucleus. Counts are for one boundary.", "excess_volume_A3_per_A2": 0.45, "repeat_in_coincidence_cells": 1, "repeat's_area_A2": 28.8, "the_boundary's_plane_is": "a mirror", "disturbed_atoms_per_nm2": 27.8, "net_bonds_missing_per_nm2": 10.4, "bonds_cut_in_separation_per_nm2": 45.2, "shortest_distances_A": {"bicrystal": {"Al–Al": 2.54}, "bulk": {"Al–Al": 2.82}}, "roomiest_hole's_radius_A": {"bicrystal": 2.29, "bulk": 2.0}}, "r²SCAN_sites": {"about": "The 8 most disturbed of the boundary's unlike sites, and then the bulk's.", "columns": ["element", "height_over_the_boundary_A", "in_each_repeat", "bonds", "shortest_bond_A", "mean_bond_A", "voronoi_volume_A3"], "rows": [["Al", 0.0, 1, 13, 2.92, 3.03, 19.5], ["Al", 1.27, 2, 10, 2.54, 2.76, 16.2], ["Al", 0.0, 1, 11, 2.77, 2.82, 16.8], ["Al", 2.05, 2, 11, 2.71, 2.86, 17.6], ["Al", 1.45, 2, 12, 2.71, 2.88, 16.8], ["Al", 3.17, 2, 12, 2.78, 2.87, 16.5], ["Al", 2.74, 2, 12, 2.74, 2.83, 15.9], ["Al", 3.87, 2, 12, 2.66, 2.83, 15.9], ["Al", "bulk", null, 12, 2.82, 2.82, 15.9]]}, "r²SCAN_other_forms": [{"repeat_in_coincidence_cells": 2, "boundary_energy_J_m2": 0.633, "excess_volume_A3_per_A2": 0.41}], "r²SCAN_structure": {"about": "The relaxed bicrystal, in Cartesian Å. One boundary lies at z = 14.30, and the other at about 0.", "cell": [[3.995, 0.0, 0.0], [1.997, 7.201, 0.0], [0.0, 0.0, 28.591]], "atoms": ["Al 1.00 3.48 0.00", "Al 4.99 6.48 0.00", "Al 3.00 1.91 1.27", "Al 3.00 4.77 1.45", "Al 1.00 0.22 2.05", "Al 1.00 3.07 2.74", "Al 4.99 5.81 3.17", "Al 3.00 1.36 3.87", "Al 3.00 4.16 4.35", "Al 3.00 6.91 4.89", "Al 1.00 2.49 5.50", "Al 4.99 5.26 6.01", "Al 3.00 0.82 6.61", "Al 3.00 3.60 7.15", "Al 3.00 6.38 7.69", "Al 1.00 1.94 8.29", "Al 4.99 4.71 8.80", "Al 3.00 0.29 9.40", "Al 3.00 3.04 9.95", "Al 3.00 5.85 10.43", "Al 1.00 1.39 11.13", "Al 4.99 4.13 11.56", "Al 4.99 6.98 12.24", "Al 3.00 2.43 12.85", "Al 3.00 5.30 13.03", "Al 4.99 3.73 14.30", "Al 1.00 0.73 14.30", "Al 3.00 5.30 15.56", "Al 3.00 2.43 15.74", "Al 4.99 6.98 16.35", "Al 4.99 4.13 17.03", "Al 1.00 1.39 17.46", "Al 3.00 5.85 18.16", "Al 3.00 3.04 18.64", "Al 3.00 0.29 19.19", "Al 4.99 4.71 19.79", "Al 1.00 1.94 20.31", "Al 3.00 6.38 20.90", "Al 3.00 3.60 21.44", "Al 3.00 0.82 21.98", "Al 4.99 5.26 22.58", "Al 1.00 2.49 23.10", "Al 3.00 6.91 23.70", "Al 3.00 4.16 24.24", "Al 3.00 1.36 24.72", "Al 4.99 5.81 25.42", "Al 1.00 3.07 25.85", "Al 1.00 0.22 26.54", "Al 3.00 4.77 27.14", "Al 3.00 1.91 27.32"]}, "run_times": ["search for the boundary's low forms, on the learned potential NEP89 (in LAMMPS) and the learned potential PET-MAD, 2 runs: 326 to 411 s each on 16 vCPUs (AMD EPYC).", "r²SCAN relaxation of the bulk, in our DFT code (1 atoms): 8 s on 16 vCPUs (AMD EPYC).", "r²SCAN relaxation of one form of the boundary, with single points of it and of the perfect crystal, in our DFT code, 2 runs (50 to 98 atoms): 57 to 475 s each on 16 vCPUs (AMD EPYC, Intel Xeon).", "r²SCAN single points of the bicrystal and the perfect crystal, in our DFT code, 2 runs (50 to 98 atoms): 116 to 353 s each on 16 vCPUs (AMD EPYC, Intel Xeon).", "search for the weakest cut, on the learned potential PET-MAD (50 atoms): 62 s on 16 vCPUs (AMD EPYC).", "r²SCAN relaxation and single point of the cleaved cell, in our DFT code (50 atoms): 59 s on 16 vCPUs (AMD EPYC).", "PBEsol relaxation of the bulk, in our DFT code (1 atoms): 8 s on 16 vCPUs (AMD EPYC).", "PBEsol single points of the bicrystal and the perfect crystal, in our DFT code (50 atoms): 70 s on 16 vCPUs (Intel Xeon).", "PBEsol single point of the cleaved cell, in our DFT code (50 atoms): 65 s on 16 vCPUs (Intel Xeon).", "RPBE relaxation of the bulk, in our DFT code (1 atoms): 9 s on 16 vCPUs (AMD EPYC).", "RPBE single points of the bicrystal and the perfect crystal, in our DFT code (50 atoms): 57 s on 16 vCPUs (Intel Xeon).", "RPBE single point of the cleaved cell, in our DFT code (50 atoms): 70 s on 16 vCPUs (AMD EPYC)."]}